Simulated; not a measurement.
{"formula": "Co3Ga2Ge2", "space_group": "Immm", "property": "optical response and colour of a metal", "method": {"name": "r²SCAN", "program": "dft", "known_error": "In our tests on 21 metals, its reflectance near 633 nm missed the measured one by 4 percentage points in the median, but by 19 to 28 in copper, TiN and AuAl₂, and in an earlier test by 38 in VN."}, "notes": ["The spectrum is that of independent particles, without local fields or spin–orbit coupling. The free electrons' damping isn't calculated, but taken as 0.1 eV. The transitions between bands are smeared by 0.1 eV, and their lifetimes, which would smooth peaks and dips, are left out.", "A reflectance is a flat surface's at normal incidence, and the colour is that of its mirror reflection in daylight. They and ε are means over polarisations. The film is free-standing and has that mean ε, and the sunlight is AM1.5G. The sphere is far smaller than the wavelength, and a value for a range is a mean over photon energy.", "These are the figures of the magnetic order that is given, and can change much with that order. The plasma energy and colour can be far off if the moments are false.", "The lowest plasmon is taken as the first energy at which ε₁ rises through zero with an ε₂ under 2, or under 5 if that zero is sharp. The strongest peak of energy loss can lie far higher. Over 8 eV ε₁ often grazes zero, so the plasmon can be many eV wide, and another zero could have counted. Its energy hasn't been tested against measurement.", "The remaining notes are on the crystal's structure and ground state.", "r²SCAN puts the magnetic metals Cr, Fe and Co too low in energy beside many of their compounds, so one that has been made can seem unstable, most of all where that element is among its competing phases.", "r²SCAN can give a metal moments that are too large, or that the real one lacks, and can choose the wrong order."], "structure": {"cell": {"a": 3.947, "b": 4.059, "c": 11.35}, "sites": [["Co", "2a", 0, 0, 0], ["Co", "4i", 0, 0, 0.2396], ["Ga", "4j", 0.5, 0, 0.3833], ["Ge", "4j", 0.5, 0, 0.1244]], "relaxed_in": "r²SCAN", "starting_structure": "a calculated one from the Alexandria database"}, "values": {"unscreened_plasma_energy_of_free_electrons_eV": 4.82, "least_unscreened_plasma_energy_over_polarisations_eV": 3.25, "polarisation_of_plasmon_and_onset": "along a", "lowest_plasmon_eV": 19.03, "interband_onset_eV": null, "reflectance_percent": {"450 nm": 41, "550 nm": 45, "633 nm": 47, "650 nm": 48}, "permittivity_at_633_nm": {"ε1": 2.5, "ε2": 16}, "interband_ε2": {"0.5 eV": 24, "0.75 eV": 16, "1 eV": 13, "1.25 eV": 17, "1.5 eV": 17, "2 eV": 16, "3 eV": 9.7, "5 eV": 14}, "colour_CIELAB": {"L*": 73, "a*": 0, "b*": 5, "C*": 5}, "sunlight_absorbed_by_an_opaque_piece_percent": 49, "daylight_through_a_10_nm_film_percent": 31, "width_of_hyperbolic_range_eV": 0.0, "absorption_of_a_small_sphere_in_water_um2_per_um3": {"400 to 700 nm": 16, "700 to 1350 nm": 7.3}, "mean_interband_ε2_from_800_to_2500_nm": 16}, "ground_state": {"method": "r²SCAN", "program": "dft", "energy_above_hull_meV_per_atom": 57, "magnetic_order": "ferromagnetic"}, "notes_on_the_results": {"notes": ["The free electrons' plasma energy is 4.82 eV (5.6 along a, 5.3 along b and 3.3 along c). The plasmon is given for light polarised along a, where the crystal conducts best. That polarisation's ε₁ first rises through zero at 1.44 eV, but with an ε₂ of 15 that is too damped to count as a plasmon. The lowest zero that is sharp, or has little loss, is the plasmon at 19.03 eV.", "Up to 8 eV, the mean ε₂ of the transitions between bands has local peaks of 18 at 1.6 eV and 21 at 5.5 eV. For light polarised along a, the ε₂ of the transitions between bands is already over 1 at 0.3 eV, the lowest energy that is looked at, so no onset is given. A clear window, in which it stays under 1 just above the plasmon, is looked for only where the plasmon lies under 5 eV.", "At 633 nm, by axis, ε is 3.8 + 13i along a, 3.0 + 14i along b and 0.63 + 22i along c. Depending on the polarisation, it reflects 42% along a, 45% along b and 54% along c, a contrast of 12 points.", "Between 0.5 and 5 eV, a small sphere of it in water absorbs with its most prominent peak at 3.52 eV, where its cross-section for each volume is 22 μm² per μm³ and ε is 4.4 + 8.8i for the polarisation that absorbs most. The sphere's plasmon needs ε₁ near −3.5 and a small ε₂.", "From 0.80 eV to 1.44 eV, ε₁ is negative for one polarisation and positive for another, and that is the widest of several such stretches. But to count as hyperbolic it has to be larger in size than ε₂ in both, and no such range is 0.05 eV wide. Within that stretch it comes nearest at 1.08 eV, where ε is −9.0 + 13i along a, −4.9 + 15i along b and 13 + 19i along c."]}, "run_times": {"this_property": ["r²SCAN single point with independent-particle optics (7 atoms, 1,152 k-points, 45 empty bands, spin-polarised): 11 min on 16 vCPUs (AMD EPYC)."]}}